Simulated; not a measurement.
{"what": "The passage of one Ru atom through graphene with a divacancy whose 4 rim atoms are replaced by N and O in turn.", "series": ["Metals through graphene with a divacancy whose 4 rim atoms are replaced by N and O in turn (the metal changes)", "Ru through openings in graphene (the opening changes)"], "method": "Plane-wave PAW DFT in our DFT code, with a smooth cutoff about 540 eV, Gaussian smearing of 0.05 eV, a dipole correction and a search for lower electronic states at each minimum and top. Structures, and every value that names no other method, are from r²SCAN+rVV10 on a shifted 2×2 k-mesh, at its own lattice constant. The values of HSE06+rVV10, rev-vdW-DF2, RPBE are single points at those structures, and not their own minima or saddles. HSE06's rVV10 has our DFT code's own fitted damping. RPBE has no dispersion. Each value under energies includes the change that r²SCAN+rVV10 gave on a shifted 4×4 k-mesh. The periodic cell is neutral, with one guest, and the sheet free-standing, with no substrate, metal film or field. Energies are static, with no zero-point or thermal terms, and with collinear spin and no spin–orbit coupling.", "search": "The learned potential PET-MAD-S 1.6 proposed the structures: it dropped the atom on up to ten spots of each face (or of one, where they're alike) and put it at 16 random places in the sheet, all within 2.5 Å of the defect's middle, and relaxed 10 ways through, of which 2 had their minima relaxed in DFT. The minima and tops given here were then relaxed in r²SCAN+rVV10, with every atom free and the cell fixed, the tops by a climbing elastic band. The atom was also dropped into the widest channel in r²SCAN+rVV10 itself. The path is the lowest over all those hops, which may be joined through copies by symmetry. Hops that looked far lower than the highest weren't climbed. No path was tried on which the atom stays behind in place of one of the sheet's, so a lower route may exist. The landings and the path were chosen on the coarser k-mesh. In choosing the deepest minimum, one more within 0.15 eV of the lowest was also compared on the finer one.", "lab_check": "The barriers are unchecked, as we found no measured one for a metal's passage through a known opening. Against related measurements, mostly on supported sheets or bulk crystals, r²SCAN+rVV10 missed two of our marks. Taking a top under the free atom's energy plus 0.3 eV as passable, it gave 4 of 5 reported outcomes (3 of them inferred with DFT's help), but not the only one that was blocked, Au at bilayer silica. For K on graphene it gave a binding 46% (0.46 eV) stronger, and a height just over 7% lower, than those on graphite, against marks of 25% and 7%. It met our marks on 6 bond lengths in graphene's holes (1.2% off on average; 4 are EXAFS fits of N-doped carbon powders) and on adatoms' sites and magnetism (5 of 6 right, but not Co's site).", "known_errors": "The search can miss a lower path or minimum. A second one, with other random starts and twice the effort, moved 5 of 58 random cases' barriers by over 0.1 eV: one down by 0.4 eV (53%), and four up by 8 to 14%. Another learned potential led DFT to a barrier over 0.1 eV lower in 2 of 27 (by 4 to 5%), and to such a deeper minimum in 1 of 28 (by 7% of its binding). Cells about twice as large moved 10 barriers by 0.05 eV on average (1.5% of their mean, but 45% of the smallest), and their binding energies by up to 7%, though the cases that depend most on the k-mesh weren't among them. In 4 cases VASP, on the same structures, differed by up to 0.02 eV in the barrier (at most 8%) and up to 0.13 eV in the binding energy (29% of that one).", "definitions": "A minimum counts if the guest has pulled none of the sheet's atoms from its place and lies within 3.3 Å of the defect's axis, or else only where no other was found. A landing is the lowest such one that an atom dropped from that side relaxed into, which can lie within the sheet, or at which the proposed paths stopped at over 0.5 Å from the middle on that side, if the way from there has the same top. A barrier is the path's top over that landing, so it leaves out the energy to get away again afterwards. The binding energy is the free atom's and the empty sheet's, less that of the deepest minimum that counts, which needn't lie on the path. A height is over the sheet's middle plane, as that lies about the atom. The solid metal is hcp Ru.", "empty_sheet": {"cell": "C66O2N2", "unstrained_lattice_constant_A": 2.455, "faces_are_alike": true, "widest_straight_channel_radius_to_the_nuclei_A": 1.89, "buckling_A": 0.01, "cell_moment_muB": {"r²SCAN+rVV10": 0.0, "HSE06+rVV10": 0.0, "rev-vdW-DF2": 0.0, "RPBE": 0.0}, "work_function_of_the_upper_face_eV": 4.34, "about": "This is the lowest form that was found from starts near the plain cut. One whose atoms have hopped to other sites could be lower.", "largest_move_as_the_opening_relaxed_A": 0.11}, "free_atom_moment_muB": {"r²SCAN+rVV10": 4.0, "HSE06+rVV10": 4.0, "rev-vdW-DF2": 4.0, "RPBE": 4.0}, "outcome": "From above the atom relaxes as far as it does from below, so no barrier was found on the way in. What holds it back is the depth of its minimum. In r²SCAN+rVV10 the opening holds the atom 2.4 eV more tightly than the perfect sheet does, so getting away costs more than passing. In its deepest minimum the guest has opened a bond of the sheet, and pushed one O 2.2 Å from its site. That minimum still counts, as each atom keeps at least half of its bonds.", "energies": {"barrier_from_above_eV": {"r²SCAN+rVV10": 0.0}, "binding_energy_eV": {"r²SCAN+rVV10": 3.8, "HSE06+rVV10": 3.3, "rev-vdW-DF2": 4.12, "RPBE": 3.16}, "deepest_minimum_over_the_solid_metal_eV": {"r²SCAN+rVV10": 2.87}, "deepest_minimum_over_an_adatom_on_the_perfect_sheet_eV": {"r²SCAN+rVV10": -2.37, "HSE06+rVV10": -1.94, "rev-vdW-DF2": -2.29, "RPBE": -2.25}}, "agreement": {"binding_energy": "The 4 functionals span 0.96 eV (25% of r²SCAN+rVV10's value), and agree on the sign."}, "landing_from_above": {"height_A": -0.3, "nearest_neighbours_A": {"C": [1.94, 2.04], "O": [1.98], "N": [2.08]}, "guest_hirshfeld_moment_muB": 1.08, "guest_bader_charge_e": 0.96, "sheet_bonds_opened": ["C–O from 1.37 to 2.84 Å"], "largest_move_of_a_sheet_atom_A": 2.23, "cell_moment_muB": {"r²SCAN+rVV10": 2.0, "HSE06+rVV10": 2.0, "rev-vdW-DF2": 1.76, "RPBE": 1.86}, "work_function_of_the_upper_face_eV": 4.25}, "structures": {"about": "Cartesian positions in Å, from r²SCAN+rVV10, of the guest and of 24 of the sheet's atoms about its way.", "cell": [[14.728, 0.0, 0.0], [-7.364, 12.755, 0.0], [0.0, 0.0, 14.0]], "empty": ["C -1.78 2.49 0.00", "O -0.57 1.84 0.00", "C 1.82 -3.90 0.00", "O 0.57 -1.84 0.00", "C 1.78 -2.49 0.00", "N 1.84 0.41 0.00", "C 2.99 -0.27 0.00", "C 0.62 2.51 0.00", "C 1.84 1.75 0.00", "C 0.63 3.90 0.00", "C 2.97 -1.73 0.00", "C 4.23 -2.45 0.00", "C 4.28 0.38 0.00", "C 3.06 2.50 0.00", "C -4.28 -0.38 0.00", "C -1.85 -4.62 0.00", "C -3.06 -2.50 0.00", "C -2.99 0.27 0.00", "N -1.84 -0.41 0.00", "C -2.97 1.73 0.00", "C -0.63 -3.90 0.00", "C 0.61 -4.62 0.00", "C -1.84 -1.75 0.00", "C -0.62 -2.51 0.00"], "landing_from_above": ["Ru 0.58 -1.05 -0.70", "C -1.78 2.49 -0.01", "O -0.57 1.82 0.06", "C 1.84 -3.82 -0.17", "O -0.26 -2.23 -2.04", "C 1.87 -2.38 -0.16", "N 1.88 0.34 0.13", "C 3.10 -0.30 0.15", "C 0.63 2.48 0.12", "C 1.84 1.73 0.16", "C 0.64 3.89 0.14", "C 3.11 -1.73 0.06", "C 4.32 -2.45 0.12", "C 4.33 0.38 0.20", "C 3.07 2.47 0.19", "C -4.27 -0.36 -0.02", "C -1.84 -4.62 -0.13", "C -3.13 -2.50 -0.11", "C -3.01 0.29 -0.18", "N -1.90 -0.45 -0.47", "C -2.97 1.74 -0.08", "C -0.65 -3.92 -0.37", "C 0.61 -4.56 -0.25", "C -1.99 -1.78 -0.46", "C -0.80 -2.54 -0.87"]}, "run_times": ["relaxation with r²SCAN+rVV10 in our DFT code (2 atoms): 4 s on 8 vCPUs (AMD EPYC).", "starting structures, relaxed by the learned potential PET-MAD-S 1.6 (70 atoms): 54 s on 4 vCPUs (AMD EPYC).", "r²SCAN+rVV10 relaxations in our DFT code, with searches for lower electronic states, 10 runs (70 to 71 atoms): 152 to 671 s each on 16 vCPUs (AMD EPYC).", "a search for resting places and paths, by the learned potential PET-MAD-S 1.6 (71 atoms): 559 s on 8 vCPUs (Intel Xeon).", "single points in our DFT code, with searches for lower electronic states, by r²SCAN+rVV10, rev-vdW-DF2, RPBE, 4 runs (1 to 71 atoms): 51 to 451 s each on 16 vCPUs (AMD EPYC).", "HSE06+rVV10 single point in our DFT code, started from r²SCAN+rVV10's, with searches for lower electronic states, 3 runs (1 to 71 atoms): 14 to 43 s each on one H200.", "r²SCAN+rVV10 relaxation of the solid metal in our DFT code (2 atoms): 16 s on 8 vCPUs (AMD EPYC)."]}